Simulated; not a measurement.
{"formula": "MgWIr2", "space_group": "P4/mmm", "property": "Bader charges", "method": {"name": "r²SCAN, with Bader's analysis of the density", "program": "our DFT code", "known_error": "In our tests on over 100 crystals, our DFT code's and VASP's mean charges of an element differed by 0.01 e in the median, and by about 0.3 e at most, in perchlorates, where our DFT code's match a calculation with all the electrons."}, "notes": ["A Bader charge is not an oxidation state: in a salt it's usually smaller, and in an alloy it also counts how the atoms share the space.", "Our own script averages the atoms' charges, and gives any maximum of the density on a bond between two like atoms of a non-metal or metalloid to those atoms.", "Electrons between the atoms, as in an electride, count as an atom's unless the density has a maximum there.", "The values leave out spin–orbit coupling."], "values": {"mean_charges_e": {"Mg": 1.6, "W": 1.09, "Ir": -1.35}, "mean_basin_volumes_Å3": {"Mg": 5.0, "W": 12.6, "Ir": 21.1}}, "structure": {"cell": {"a": 2.871, "c": 7.265}, "sites": [["Mg", "1a", 0, 0, 0], ["W", "1b", 0, 0, 0.5], ["Ir", "2h", 0.5, 0.5, 0.2566]], "relaxed_in": "r²SCAN", "starting_structure": "a calculated one from the Alexandria database"}, "ground_state": {"method": "r²SCAN", "program": "our DFT code", "energy_above_hull_meV_per_atom": 5, "magnetic_order": "none"}, "run_times": {"this_property": ["Our DFT code, r²SCAN single point with Bader charges (4 atoms, 3,468 k-points): 15 s on 4 vCPUs (AMD EPYC)."]}}